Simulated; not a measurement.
{"formula": "Li4Au2InAl", "space_group": "P-4m2", "property": "relaxed structure and formation energy", "method": {"name": "r²SCAN", "program": "our DFT code", "known_error": "On alloys and other crystals with few anions or none in our tests, it missed measured formation enthalpies by 0.05 eV per atom and volumes by 1.5% on average. Its competing phases and elements may have used any of our builds. Put on one zero, their energies agreed within 0.13 meV per atom in nine of ten, but about one magnetic run in fifty ended in another state."}, "notes": ["A learned potential took the relaxation's first steps, and DFT finished it. No distortion of lower symmetry was looked for, except any that an order of spins or orbitals brings, so the crystal may be unstable against one.", "The values with spin–orbit coupling rest on a further run, with no atom moved. All the others leave it out. In our tests on six compounds, our DFT code and VASP differed by 0.01 eV per atom on average in the coupling's effect on the formation energy.", "The hull is built from a list of measured and predicted phases of these elements, in the same method. Most of those were relaxed by a learned potential and then loosely by DFT, which in a few left the potential's cell as it was.", "In our tests the cohesive energies of 22 transition metals missed by 0.4 eV per atom on average, and a compound carries its elements' errors in proportion.", "The states at the Fermi level are averaged over about 0.1 eV.", "A label such as Li1 counts that element's sites, in the structure's order.", "The formation energy is relative to bcc Li, fcc Au, tetragonal In and fcc Al.", "Our list of phases has no other structure of this formula, so none was compared."], "values": {"formation_energy_eV_per_atom": -0.526, "energy_above_hull_meV_per_atom": 0, "cohesive_energy_eV_per_atom": 2.92, "band_gap_eV": 0.0, "states_at_fermi_level_per_eV_per_atom": 0.29, "unenhanced_sommerfeld_coefficient_mJ_per_K2_per_mol_of_atoms": 0.69, "density_g_per_cm3": 7.38, "volume_Å3_per_atom": 15.85, "magnetic_order": "none", "formation_energy_with_spin_orbit_eV_per_atom": -0.542, "band_gap_with_spin_orbit_eV": 0.0, "states_at_fermi_level_with_spin_orbit_per_eV_per_atom": 0.29, "dimensions_of_bonding": 3, "is_polar": false, "nearest_neighbours_Å": {"Au–Al": 2.65, "Li–Au": 2.65, "Li–Li": 2.69, "Li–In": 2.8}, "neighbours": {"Li1": "4 Li at 2.80 Å, 4 Au at 2.84 Å, 4 In at 3.13 Å and 2 Al at 3.24 Å", "Li2": "4 Au at 2.65 Å, 4 Li at 2.69 Å, 4 Al at 3.13 Å and 2 In at 3.24 Å", "Li3": "4 Li (2 at 2.69 and 2 at 2.80 Å), 2 Al at 2.69 Å, 2 In at 2.80 Å and 5 Au (1 at 2.98 and 4 at 3.13 Å)", "Au": "9 Li at 2.65 to 3.13 Å, 2 Al at 2.65 Å and 2 In at 2.84 Å", "In": "10 Li (4 at 2.80, 4 at 3.13 and 2 at 3.24 Å) and 4 Au at 2.84 Å", "Al": "4 Au at 2.65 Å and 10 Li (4 at 2.69, 4 at 3.13 and 2 at 3.24 Å)"}, "lowest_mixture_of_other_formulas": [{"formula": "Li2AuAl", "space_group": "F-43m", "share_of_atoms": 0.5, "formation_energy_eV_per_atom": -0.523, "structure_is_by_analogy": true}, {"formula": "Li2AuIn", "space_group": "F-43m", "share_of_atoms": 0.5, "formation_energy_eV_per_atom": -0.522, "structure_is_from": "the Materials Project"}], "energy_above_that_mixture_meV_per_atom": -3}, "structure": {"cell": {"a": 4.423, "c": 6.479}, "sites": [["Li", "1a", 0, 0, 0], ["Li", "1c", 0.5, 0.5, 0.5], ["Li", "2g", 0, 0.5, 0.264], ["Au", "2g", 0, 0.5, 0.7242], ["In", "1b", 0.5, 0.5, 0], ["Al", "1d", 0, 0, 0.5]], "relaxed_in": "r²SCAN", "before_relaxation": {"source": "a calculated one from the Open Quantum Materials Database", "space_group": "P-4m2", "cell": {"a": 4.457, "c": 6.427}, "sites": [["Li", "1a", 0, 0, 0], ["Li", "1c", 0.5, 0.5, 0.5], ["Li", "2g", 0, 0.5, 0.264], ["Au", "2g", 0, 0.5, 0.7225], ["In", "1b", 0.5, 0.5, 0], ["Al", "1d", 0, 0, 0.5]]}}, "notes_on_the_results": {"notes": ["The relaxed crystal is itself among the listed phases, one from OQMD.", "No moments survive from a start with parallel spins."]}, "run_times": {"relaxation_and_ground_state": ["The learned potential PET-MAD, first guess at the structure, which DFT may not use (8 atoms): 11 s on 4 vCPUs (AMD EPYC).", "Our DFT code, r²SCAN single point, 4 runs (8 atoms): from 15 s (256 k-points, light settings) to 30 s (720 k-points) on 4 vCPUs (Intel Xeon), summing to 90 s.", "Our DFT code, r²SCAN relaxation (8 atoms, 294 k-points, 4 steps): 30 s on 4 vCPUs (Intel Xeon).", "Our DFT code, r²SCAN single point with band energies (8 atoms, 384 k-points, bands at 179 k-points): 25 s on 4 vCPUs (Intel Xeon).", "Our DFT code, r²SCAN single point with density of states (8 atoms, 245 k-points, 1,960-point k-mesh for the density of states): 21 s on 4 vCPUs (Intel Xeon).", "Our DFT code, r²SCAN+SOC single point with density of states (8 atoms, 245 k-points, 1,960-point k-mesh for the density of states): 10 s on 16 vCPUs (AMD EPYC).", "Together these used 14 vCPU-minutes."]}}